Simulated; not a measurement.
{"formula": "Pb2UO2(PO4)2", "space_group": "P-1", "property": "band gap", "method": {"name": "HSE06, without phonons or spin–orbit coupling, but for the values that name the coupling", "program": "dft"}, "notes": ["The change that spin–orbit coupling makes to the gap is from HSE06 made self-consistent with it.", "Coordinates of k are in the reciprocal axes of the conventional cell."], "values": {"band_gap_eV": 3.6, "gap_type": "direct", "valence_top_at": "zone-boundary point k = (0, 0.5, 0)", "conduction_bottom_at": "zone-boundary point k = (0, 0.5, 0)", "least_direct_gap_eV": 3.6, "band_gap_with_spin_orbit_eV": 3.44, "least_direct_gap_with_spin_orbit_eV": 3.44}, "structure": {"cell": {"a": 6.682, "b": 6.873, "c": 10.485, "alpha": 86.09, "beta": 78.15, "gamma": 81.61}, "sites": [["Pb", "2i", 0.233, 0.45, 0.2274], ["Pb", "2i", 0.2259, 0.7993, 0.548], ["U", "2i", 0.3856, 0.1164, 0.8395], ["P", "2i", 0.1329, 0.9663, 0.1823], ["P", "2i", 0.2208, 0.3165, 0.5501], ["O", "2i", 0.0345, 0.1399, 0.851], ["O", "2i", 0.0436, 0.1601, 0.2475], ["O", "2i", 0.0923, 0.1637, 0.5205], ["O", "2i", 0.0876, 0.4829, 0.6329], ["O", "2i", 0.2651, 0.8273, 0.2659], ["O", "2i", 0.2993, 0.0046, 0.0587], ["O", "2i", 0.3371, 0.413, 0.425], ["O", "2i", 0.3569, 0.3631, 0.8921], ["O", "2i", 0.3811, 0.2048, 0.6258], ["O", "2i", 0.4272, 0.8662, 0.7881]], "relaxed_in": "r²SCAN", "starting_structure": "a measured one from the Crystallography Open Database"}, "ground_state": {"method": "r²SCAN", "program": "dft", "energy_above_hull_meV_per_atom": 0, "band_gap_eV": 2.12, "band_gap_with_spin_orbit_eV": 2.0, "magnetic_order": "none"}, "notes_on_the_results": {"notes": ["The conduction bands are as low at the zone-boundary point k = (0.5, 0, 0.5), to within 0.01 eV.", "A uranyl group also absorbs light from about 2.5 eV (Skrodzki et al., 2018, Sci. Rep. 8, 11629), by an excitation within the group, which a band gap leaves out."]}, "run_times": {"this_property": ["HSE06 single point with band energies (30 atoms, 24 k-points, bands at 4 k-points): 4.7 min on 32 vCPUs (AMD EPYC).", "HSE06 single point with band energies (30 atoms, 12 k-points, bands at 2 k-points): 3.1 min on 16 vCPUs (AMD EPYC).", "HSE06+SOC single point with band energies (30 atoms, 12 k-points, bands at 2 k-points): 18 min on 32 vCPUs (AMD EPYC).", "Together these used 13 vCPU-hours."]}}